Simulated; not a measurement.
{"material": "amorphous Nb₅₈Zr₁₈Te₂₄ oxide", "family": "optical oxide films and glasses", "design": {"base": "Nb", "second": "Te", "second_percent": 24, "third": "Zr", "third_percent": 18, "fourth": null, "fourth_percent": 0}, "nominal_atomic_percent": {"Nb": 17.63, "O": 69.6, "Te": 7.29, "Zr": 5.47}, "method": "One cell of this glass, which learned potentials quenched from the melt and DFT then relaxed. One cell's values scatter about the glass's. Springs kept the hot anions from pairing. So fast a quench leaves more disorder than a real glass has, and the composition may really crystallise or unmix. VASP then calculated the cells in r²SCAN+rVV10 at one k-point, without spin. A cell counts as relaxed if no force is over 0.15 eV/Å. A learned potential proposes how the ions follow a strain or a field, and directions in which it slides are pinned. That can leave one cell's modulus a fifth too high. The moduli are Voigt's averages, an upper bound. Neighbours are counted within 1.32 times the cation's usual distance to its three nearest anions, and their means are over the cations. The mean bond length averages each kind of bond's median. The formation energy is from the elements' crystals and molecules, whose runs had their own cutoff and k-meshes, with no correction. The electrons' responses are plain r²SCAN's. The spectrum is of independent electrons on a finer mesh, with the empty bands raised by HSE06's shift. Tauc's line is fitted where α is 30,000 to 200,000 per cm, and no gap is given where it ends well below the cells' lowest transitions. The index is at 633 nm, from ε∞ in a finite field, with that spectrum's dispersion.", "check_against_measurements": {"summary": "Against measurements on dense films and bulk glasses of oxides and oxynitrides, this method's mean error, and its root-mean-square error in a change, were: density 1% low and 5% (45 cases); Young's modulus 18% low and 21% (29 cases); index 1% high and 3% (34 cases); dielectric constant κ 3% low and 37% (76 cases); Tauc gap 13% low and 23% (31 cases, and 1 with no value). Over amorphous materials of all sorts, they were 1% high and 2% for 50 bond lengths, and 1% high and 13% for 53 coordination numbers. No formation energy or thermal conductivity was compared.", "properties": {"density": {"bar": "met", "least_change_taken_as_resolved": "12%"}, "Young's modulus": {"bar": "missed, with an error in a change of 21% (23% among films), against a bar of 11% and 64% for predicting no change", "least_change_taken_as_resolved": "26%"}, "refractive index": {"bar": "missed, with an error in a change of 4.1% among films, against a bar of 3.5% and 19% for predicting no change", "least_change_taken_as_resolved": "7%"}, "dielectric constant κ": {"bar": "missed, with an error in a change of 37% (45% among films), against a bar of 15% and 90% for predicting no change", "least_change_taken_as_resolved": "57%"}, "Tauc gap": {"bar": "missed, with an error in a change of 23%, against a bar of 9% and 39% for predicting no change", "least_change_taken_as_resolved": "26%"}, "mean bond length": {"bar": "missed, with an error in a change of 2.7% among films, against a bar of 2% and 22% for predicting no change", "least_change_taken_as_resolved": "4%"}, "mean coordination number": {"bar": "missed, with an error in a change of 13% (15% among films), against a bar of 10% and 69% for predicting no change", "least_change_taken_as_resolved": "17%"}}}, "atoms_in_the_cell": {"Nb": 18, "O": 71, "Te": 7, "Zr": 6}, "density_g_per_cm3": 4.764, "youngs_modulus_gpa": 66.354, "mean_coordination": 5.452, "mean_bond_length_angstrom": 1.989, "formation_energy_ev_per_atom": -2.622, "static_dielectric_constant": 21.84, "refractive_index": 2.165, "tauc_gap_ev": 3.748, "bulk_modulus_gpa": 56.48, "shear_modulus_gpa": 25.439, "electronic_dielectric_constant": 4.443, "hse06_gap_between_levels_at_gamma_ev": 3.98, "failures": [], "structure_from_the_learned_potential": {"cubic_cell_side_angstrom": 11.421, "positions_angstrom": {"Nb": [[0.164, 11.039, 2.674], [9.713, 4.474, 0.834], [7.931, 4.165, 6.739], [7.803, 8.647, 8.337], [1.712, 7.881, 7.867], [7.966, 6.856, 11.292], [3.399, 0.957, 4.415], [3.677, 7.13, 4.819], [1.607, 3.923, 5.407], [4.191, 2.952, 1.553], [0.52, 1.875, 11.156], [11.233, 10.485, 9.215], [11.263, 2.226, 7.552], [1.725, 9.662, 5.101], [6.2, 7.864, 3.377], [9.954, 9.553, 5.978], [5.03, 5.925, 7.965], [1.563, 8.24, 11.022]], "O": [[5.18, 8.519, 4.797], [9.825, 9.733, 8.173], [6.88, 10.004, 9.079], [8.188, 8.847, 6.546], [3.439, 8.13, 10.686], [4.795, 6.33, 6.15], [3.827, 4.726, 0.895], [2.04, 2.494, 7.397], [2.421, 5.646, 5.22], [0.657, 0.45, 1.062], [10.517, 9.59, 2.294], [4.984, 1.987, 0.356], [6.639, 11.193, 6.184], [4.653, 10.444, 10.952], [9.03, 3.438, 5.179], [9.89, 8.205, 4.826], [6.689, 5.019, 7.972], [7.643, 6.68, 3.337], [2.785, 8.389, 6.245], [5.577, 8.865, 1.84], [6.851, 4.647, 5.302], [10.366, 2.764, 0.303], [8.646, 4.013, 2.238], [2.273, 8.285, 3.887], [5.591, 3.337, 2.785], [2.061, 11.027, 3.523], [1.68, 9.493, 8.854], [4.608, 6.58, 3.28], [7.762, 1.601, 4.009], [0.24, 6.85, 7.207], [10.635, 0.473, 10.159], [6.999, 11.195, 2.055], [3.01, 2.796, 4.947], [0.536, 2.704, 9.395], [1.296, 6.985, 9.554], [9.133, 5.805, 6.972], [4.247, 10.484, 8.248], [3.611, 7.406, 8.303], [0.49, 4.336, 7.105], [8.766, 5.068, 10.748], [0.713, 4.185, 3.847], [9.397, 6.523, 1.188], [7.611, 9.193, 3.641], [0.216, 2.302, 5.629], [9.874, 1.127, 6.976], [2.059, 0.277, 10.189], [11.345, 9.244, 10.642], [2.606, 11.192, 5.911], [0.135, 4.84, 1.242], [11.014, 6.707, 3.24], [6.157, 7.688, 8.177], [4.399, 1.316, 6.597], [7.115, 2.432, 7.01], [8.689, 7.52, 9.635], [9.01, 10.973, 5.066], [0.483, 9.225, 6.604], [4.815, 5.649, 9.955], [6.248, 7.93, 10.81], [9.713, 3.52, 7.914], [6.57, 5.764, 0.69], [2.037, 2.667, 0.307], [10.575, 1.053, 3.183], [3.824, 4.438, 7.665], [1.219, 7.176, 1.026], [11.4, 10.408, 4.663], [0.719, 0.37, 7.952], [5.02, 0.28, 4.058], [3.822, 1.953, 9.16], [3.181, 1.744, 2.673], [2.144, 9.74, 0.815], [8.146, 8.537, 1.057]], "Te": [[6.013, 0.902, 7.505], [10.613, 5.426, 8.086], [1.066, 5.857, 2.54], [2.755, 3.475, 8.938], [4.752, 6.347, 0.291], [6.728, 9.93, 0.695], [3.133, 11.276, 0.336]], "Zr": [[7.351, 3.567, 3.693], [7.053, 11.111, 4.158], [2.834, 0.43, 8.008], [9.347, 7.897, 2.833], [4.815, 8.935, 9.359], [9.721, 1.55, 4.968]]}}, "structure_relaxed_by_dft": {"cubic_cell_side_angstrom": 11.399, "positions_angstrom": {"Nb": [[0.161, 11.032, 2.695], [9.721, 4.459, 0.821], [7.91, 4.156, 6.696], [7.767, 8.632, 8.294], [1.681, 7.854, 7.861], [7.976, 6.835, 11.248], [3.401, 0.993, 4.446], [3.644, 7.177, 4.781], [1.631, 3.962, 5.461], [4.138, 2.933, 1.544], [0.565, 1.856, 11.159], [11.192, 10.426, 9.177], [11.253, 2.21, 7.552], [1.705, 9.689, 5.132], [6.188, 7.838, 3.352], [9.911, 9.547, 5.981], [4.994, 5.918, 7.892], [1.548, 8.2, 10.996]], "O": [[5.157, 8.536, 4.771], [9.735, 9.716, 8.151], [6.834, 9.996, 9.019], [8.142, 8.806, 6.499], [3.426, 8.076, 10.646], [4.801, 6.329, 6.09], [3.825, 4.713, 0.846], [2.024, 2.522, 7.389], [2.402, 5.702, 5.247], [0.657, 0.438, 1.079], [10.499, 9.568, 2.326], [4.863, 1.872, 0.367], [6.603, 11.146, 6.189], [4.669, 10.375, 10.953], [9.011, 3.449, 5.139], [9.898, 8.194, 4.833], [6.622, 4.944, 7.913], [7.627, 6.65, 3.299], [2.766, 8.409, 6.243], [5.608, 8.844, 1.802], [6.823, 4.649, 5.267], [10.385, 2.756, 0.279], [8.63, 3.978, 2.197], [2.272, 8.357, 3.868], [5.565, 3.317, 2.748], [2.034, 11.055, 3.554], [1.668, 9.438, 8.897], [4.579, 6.593, 3.252], [7.727, 1.587, 4.005], [0.166, 6.862, 7.202], [10.651, 0.44, 10.14], [6.992, 11.153, 2.052], [3.024, 2.838, 4.968], [0.59, 2.69, 9.394], [1.285, 6.92, 9.522], [9.106, 5.761, 6.977], [4.211, 10.46, 8.245], [3.586, 7.391, 8.26], [0.499, 4.359, 7.155], [8.779, 5.051, 10.704], [0.738, 4.194, 3.886], [9.421, 6.487, 1.176], [7.602, 9.152, 3.633], [0.207, 2.325, 5.638], [9.9, 1.052, 6.966], [2.163, 0.309, 10.232], [11.273, 9.168, 10.59], [2.599, 11.207, 5.931], [0.166, 4.783, 1.292], [11.033, 6.698, 3.243], [6.124, 7.643, 8.142], [4.426, 1.339, 6.59], [7.168, 2.378, 6.929], [8.672, 7.489, 9.58], [8.968, 10.946, 5.039], [0.474, 9.247, 6.652], [4.792, 5.625, 9.907], [6.256, 7.922, 10.757], [9.724, 3.488, 7.906], [6.573, 5.734, 0.631], [2.054, 2.685, 0.364], [10.542, 1.073, 3.181], [3.678, 4.511, 7.606], [1.244, 7.111, 1.012], [11.359, 10.431, 4.697], [0.768, 0.356, 7.985], [4.989, 0.275, 4.034], [3.828, 2.041, 9.116], [3.128, 1.783, 2.702], [2.11, 9.715, 0.753], [8.165, 8.504, 1.042]], "Te": [[6.04, 0.913, 7.493], [10.581, 5.425, 8.11], [1.09, 5.817, 2.559], [2.715, 3.526, 8.943], [4.748, 6.318, 0.259], [6.768, 9.913, 0.675], [3.191, 11.224, 0.396]], "Zr": [[7.325, 3.556, 3.654], [7.024, 11.071, 4.156], [2.861, 0.479, 8.038], [9.358, 7.86, 2.834], [4.8, 8.898, 9.334], [9.695, 1.546, 4.968]]}}, "run_times": ["melt and quench on the learned potential PET-MAD-S 1.6 (with VASP's single points, to correct its pressure), 6 runs (102 atoms): 3,679 to 7,915 s each on 4 vCPUs (AMD EPYC, Intel Xeon).", "r²SCAN+rVV10 relaxation in VASP, 6 runs (102 atoms): 294 to 1,904 s each on 16 vCPUs (AMD EPYC, Intel Xeon).", "r²SCAN response to a field in VASP, 4 runs (102 atoms): 1,929 to 4,924 s each on 16 vCPUs (AMD EPYC, Intel Xeon).", "r²SCAN response to a field in VASP (again, by damped steps, as the Born charges had missed their sum rule), 3 runs (102 atoms): 3,509 to 5,080 s each on 16 vCPUs (AMD EPYC, Intel Xeon).", "r²SCAN+rVV10 force constants in VASP, 4 runs (102 atoms): 624 to 707 s each on 16 vCPUs (AMD EPYC).", "r²SCAN+rVV10 elastic constants in VASP, 6 runs (102 atoms): 880 to 1,718 s each on 16 vCPUs (AMD EPYC, Intel Xeon).", "HSE06 levels in VASP, 4 runs (102 atoms): 225 to 382 s each on 16 vCPUs (AMD EPYC, Intel Xeon).", "r²SCAN optical spectrum in VASP, 4 runs (102 atoms): 577 to 1,021 s each on 16 vCPUs (AMD EPYC, Intel Xeon)."]}